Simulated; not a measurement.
{"formula": "Cu5(SeO3)4Cl2", "space_group": "P2_1/c", "property": "effective masses", "method": {"name": "r²SCAN without spin–orbit coupling or phonons, as the bare bands' conductivity masses, averaged over each edge's carriers at 300 K", "program": "The DFT code and BoltzTraP2 26.3.1"}, "notes": ["A carrier's mass is the harmonic mean over directions.", "The distance to the next band is the least at one k-point, among the states within 0.1 eV of the edge.", "The moments are held in their order, which a real crystal may have lost at 300 K. Another order, even of nearly the same energy, can halve or double a heavy mass.", "Values are capped at 50 mₑ. A heavier mass is only rough, and the interpolation's noise can make it far too light.", "Coordinates of k are in the reciprocal axes of the conventional cell.", "The remaining notes are on the crystal's structure and ground state.", "r²SCAN can choose the wrong magnetic order, or give one to a crystal that really has none."], "caution": "Some of these results are doubtful; see the notes after them.", "values": {"electron_mass_mₑ": 35, "electron_masses_by_direction_mₑ": {"at 4° from [10−1]": 19, "at 25° from [101]": 38, "along b": "over 50"}, "electron_density_of_states_mass_mₑ": 13, "effective_density_of_conduction_states_at_300_K_per_cm3": 1.2e+21, "conduction_bottom_at": "zone-boundary point k = (0.5, 0.5, −0.5)", "distance_to_the_next_conduction_band_of_its_spin_eV": 0.0, "hole_mass_mₑ": 30, "hole_masses_by_direction_mₑ": {"along a": 18, "along b": 36, "along c": "over 50"}, "hole_density_of_states_mass_mₑ": 13, "effective_density_of_valence_states_at_300_K_per_cm3": 1.2e+21, "valence_top_at": "zone-boundary point k = (0.5, 0.5, −0.5)", "distance_to_the_next_valence_band_of_its_spin_eV": 0.07}, "structure": {"cell": {"a": 10.891, "b": 8.346, "c": 7.572, "beta": 90.95}, "sites": [["Cu", "2a", 0, 0, 0], ["Cu", "4e", 0.1326, 0.1337, 0.6646], ["Cu", "4e", 0.3583, 0.5066, 0.9212], ["Se", "4e", 0.122, 0.6903, 0.8306], ["Se", "4e", 0.3217, 0.098, 0.0058], ["Cl", "4e", 0.4632, 0.6157, 0.1585], ["O", "4e", -0.0001, 0.7315, 0.4537], ["O", "4e", 0.0213, 0.5398, 0.7561], ["O", "4e", 0.2011, 0.0331, 0.8782], ["O", "4e", 0.2005, 0.5978, 0.9957], ["O", "4e", 0.2802, 0.2107, 0.5633], ["O", "4e", 0.2841, 0.5091, 0.6885]], "relaxed_in": "r²SCAN", "starting_structure": "a measured one from the Crystallography Open Database"}, "ground_state": {"method": "r²SCAN", "program": "dft", "energy_above_hull_meV_per_atom": 0, "magnetic_order": "antiferromagnetic"}, "notes_on_the_results": {"notes": ["Electrons, whose edge lies at the zone-boundary point k = (0.5, 0.5, −0.5): 19.2 mₑ at 4° from [10−1], 37.7 at 25° from [101] and 120 along b, with a harmonic mean of 34.5. Their density-of-states mass, with all bands and valleys, is 13.4 mₑ. At the edge's own wavevector, the next band of its spin lies 0.09 eV higher. Among the states within 0.1 eV of the edge, that vertical distance falls to zero.", "Holes, whose edge lies at the zone-boundary point k = (0.5, 0.5, −0.5): 18.0 mₑ along a, 36.4 along b and 59 along c, with a harmonic mean of 30.0. Their density-of-states mass, with all bands and valleys, is 13.1 mₑ. At the edge's own wavevector, the next band of its spin lies 0.25 eV lower. Among the states within 0.1 eV of the edge, that vertical distance falls to about 0.07 eV.", "The gap of these bands, 1.21 eV, is well under HSE06's, 3.39, but HSE06 can overstate the gaps of such compounds, so either may be the nearer.", "The remaining notes are on the crystal's structure and ground state.", "Without a U, the gap in r²SCAN of a compound with moments on an open d shell can be several times too narrow."], "on_the_method": {"known_error": "We have no test on magnets or on bands as narrow as its electrons' and holes', whose masses depend strongly on the functional, and whose real carriers often hop as small polarons."}}, "run_times": {"this_property": ["r²SCAN single point with band energies, 7 runs (46 atoms, 60 k-points, spin-polarised): from 1.7 min (bands at 38 k-points) to 6.9 min (bands at 160 k-points) on 16 vCPUs (Intel Xeon), summing to 31 min.", "BoltzTraP2, band interpolation and Boltzmann transport (46 atoms, 26 bands, 275 irreducible k-points): 8 s on 4 vCPUs (Intel Xeon).", "Together these used 8.3 vCPU-hours."]}}